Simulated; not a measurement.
{"formula": "MnAuZn2", "space_group": "Fm-3m", "property": "orbital make-up of the electronic states", "method": {"name": "r²SCAN, with Löwdin's projections of the states", "program": "our DFT code", "known_error": "In our tests on 61 crystals, our DFT code and VASP agreed within 0.05 eV on a centre and 1 point on a share nine times in ten, but another choice of orbitals often changes a share by 10 to 60% of itself, and typically moves a centre by 0.1 eV, or by 0.3 for an early metal's d and 0.7 for a metal's p."}, "notes": ["Our DFT code projects the states on free atoms' orbitals, made orthogonal by Löwdin's method, and our own script averages over energy, so counts and shares are approximate.", "A shell's centre is the mean energy of the middle 80% of its filled states, over all its element's atoms, and its marks are the means around their 10% and 90% points. Its count includes its share of the bonds, so a formally empty shell has one too.", "In our tests against measurement (in arXiv:1505.05245 and arXiv:2007.11150), r²SCAN put the d states of Zn and Cd 1.6 to 3.2 eV too high.", "Energies are from the Fermi level, and states are counted down to −12 eV, or −17 for Zn 3d. A shell may have gaps between its marks, so its centre is a mean and needn't be a level. Weight in a distant band can pull a mark far out, and the centre too.", "Densities of states are of both spins, and are converged to about 5%, except beside narrow peaks and in dips. Those at the Fermi level are averaged over about 0.1 eV, so beside a steep edge they take in its tail.", "These states are calculated without spin–orbit coupling, which would split Au 5d.", "The remaining notes are on the crystal's structure and ground state.", "r²SCAN can give a metal moments that are too large, or that the real one lacks, and can choose the wrong order."], "caution": "Some of these results are doubtful; see the notes after them.", "structure": {"cell": {"a": 6.2}, "sites": [["Mn", "4a", 0, 0, 0], ["Au", "4b", 0.5, 0.5, 0.5], ["Zn", "8c", 0.25, 0.25, 0.25]], "relaxed_in": "r²SCAN", "starting_structure": "a calculated one from the Open Quantum Materials Database"}, "values": {"filled_shells": {"Mn 3d": {"electrons_per_atom": 5.7, "centre_eV": -3.56, "lower_mark_eV": -5.4, "upper_mark_eV": -1.5}, "Au 5d": {"electrons_per_atom": 9.7, "centre_eV": -5.53, "lower_mark_eV": -7.4, "upper_mark_eV": -4.1}, "Zn 3d": {"electrons_per_atom": 10.0, "centre_eV": -7.97, "lower_mark_eV": -8.3, "upper_mark_eV": -7.1}}, "states_at_the_fermi_level_per_eV_per_atom": 0.28, "mean_states_per_eV_per_atom_in_ranges_from_the_fermi_level": {"−1.5 to 0 eV": 0.31, "−0.3 to 0 eV": 0.27, "0 to 0.3 eV": 0.3, "0 to 1.5 eV": 0.56}, "shares_at_the_fermi_level_percent": {"Mn 3d": 37, "Au 5d": 7, "Zn 3d": 1, "the rest": 55}, "states_at_the_fermi_level_per_eV_per_atom_of_its_element": {"Mn 3d": 0.41, "Au 5d": 0.078, "Zn 3d": 0.005}}, "ground_state": {"method": "r²SCAN", "program": "our DFT code", "energy_above_hull_meV_per_atom": 36, "magnetic_order": "ferromagnetic"}, "notes_on_the_results": {"notes": ["Within 1.5 eV of the Fermi level the density of states, per eV and atom and averaged over about 0.1 eV, is highest (1.13) at +1.20 eV. It stays above half of that from +0.93 to +1.38 eV. Within 1.5 eV of the Fermi level it is lowest (0.26) at −0.50 eV.", "The rest of the states lies in shells that aren't named, such as most elements' outer s, or in no orbital, as between the atoms. At the Fermi level it is so large that the named shells are a poor description. Most metals' empty p shells aren't projected on, so their neighbours' counts and shares take in part of that weight."]}, "run_times": {"this_property": ["Our DFT code, r²SCAN single point with density of states (4 atoms, 10×10×10 k-mesh, 18×18×18 k-mesh for the density of states, spin-polarised): 27 s on 4 vCPUs (AMD EPYC)."]}}